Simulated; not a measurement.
{"formula": "MnGe2Se4", "space_group": "R-3m", "property": "lattice thermal conductivity", "of": {"temperature_K": 300}, "method": {"name": "the phonons' Boltzmann equation with three-phonon, four-phonon and isotope scattering but none by electrons or spins, and wave-like tunnelling between branches, on forces from r²SCAN+rVV10", "program": "The DFT code, phono3py 4.13 and FourPhonon 1.3, with our own scripts for the force constants", "known_error": "In our test on six metals, against the lattice's part in published calculations that have the electrons' scattering, three came within 15% and three were about 2 to 4 times too high, and four carbides and nitrides that we checked for their high values were 4 to 9 times too high."}, "notes": ["The crystal is taken as perfectly ordered, and any mixing of its elements on one kind of site, as in a solid solution, would usually lower the conductivity, and greatly if their masses differ widely.", "The conductivity is a mean over directions, for the perfect lattice as it is at 0 K, whether or not that survives to this temperature.", "The force constants were fitted to the forces in 28 randomly displaced supercells, without the long-range forces of Born charges, which need a gap.", "Across weak bonds the value is the least sure: in three layered crystals, other random supercells moved it by 11 to 24%, and the ratio of the best direction to the worst by up to 37%.", "The strongest bonds set the cubic forces' share, which says little of a loosely held atom.", "The carriers' medians are weighted by the heat that each mode carries, and that of the free path needn't be the product of the other two. These medians follow whichever modes still carry the heat, so more scattering can raise them.", "The carriers' speed along a direction is only its part that way, and the figures that name no direction are of the mean.", "Branches are counted from the lowest at each wavevector.", "The phonons' mesh has 1,521 wavevectors, and a listed mode's share of the heat is that of all its equivalent wavevectors together. The modes nearest Γ also stand for the longer waves that the mesh misses, so their shares, and those of the lowest frequencies, depend on the mesh.", "Tunnelling between branches is in the conductivity, and is left out of the shares of the heat and of the medians.", "An element's sites are numbered in the order in which the structure lists them.", "The heat capacity and the diffusivity too are the vibrations' alone.", "The supercells' electrons are smeared by 0.2 eV, which weakens any anomaly that comes from the Fermi surface.", "Wavevectors q are in the reciprocal axes of the conventional cell.", "The remaining notes are on the crystal's structure and ground state.", "Without a U, r²SCAN+rVV10 can turn an insulating sulfide or selenide with moments into a metal, as r²SCAN did GaV₄S₈ in our tests, though most such metals had no gap in HSE06 either.", "r²SCAN+rVV10 can give a metal moments that are too large, or that the real one lacks, and can choose the wrong order."], "caution": "Some of these results are doubtful; see the notes after them.", "values": {"conductivity_W_per_m_K": 4.0, "conductivity_by_axis_W_per_m_K": {"a": 5.5, "b": 5.5, "c": 0.81}, "isotopically_pure_conductivity_W_per_m_K": 4.1, "conductivity_in_100_nm_grains_W_per_m_K": 3.1, "conductivity_by_axis_within_one_100_nm_grain_W_per_m_K": {"a": 4.4, "b": 4.4, "c": 0.48}, "frequency_below_which_heat_is_carried_in_100_nm_grains_cm-1": {"50%": 70, "90%": 105}, "percent_of_heat_by_the_lowest_three_branches_in_100_nm_grains": 51, "lattice_thermal_diffusivity_mm2_per_s": 2.2, "isochoric_heat_capacity_MJ_per_m3_K": 1.82, "heat_carriers": {"median_free_path_nm": 15, "median_speed_km_per_s": 1.8, "median_lifetime_ps": 7.5, "percent_of_heat_capacity_that_carries_half_the_heat": 4.1}, "heat_carriers_along_the_best_direction": {"median_speed_km_per_s": 1.4, "median_lifetime_ps": 7.2, "percent_of_heat_capacity_that_carries_half_the_heat": 3.1}, "heat_carriers_along_the_worst_direction": {"median_speed_km_per_s": 1.3, "median_lifetime_ps": 30, "percent_of_heat_capacity_that_carries_half_the_heat": 0.09}, "frequency_below_which_heat_is_carried_cm-1": {"50%": 65, "90%": 103}, "percent_of_heat_by_frequency_cm-1": {"0 to 20": 7, "20 to 40": 25, "40 to 60": 14, "60 to 80": 21, "80 to 100": 21, "100 to 120": 7, "over 120": 5}, "percent_of_heat_by_branch": {"1": 18, "2": 17, "3": 24, "4": 9, "5": 6, "6": 6, "7 to 21": 21}, "modes_that_carry_the_most_heat": [{"branch": 3, "at": "q = (1/13, 0, 0)", "equivalent_wavevectors": 6, "frequency_cm-1": 34, "speed_km_per_s": 4.0, "lifetime_ps": 24, "percent_of_heat": 2.3}, {"branch": 3, "at": "q = (1/13, 0, 1/3)", "equivalent_wavevectors": 6, "frequency_cm-1": 34, "speed_km_per_s": 3.9, "lifetime_ps": 24, "percent_of_heat": 2.0}, {"branch": 3, "at": "q = (0, 1/13, 1/3)", "equivalent_wavevectors": 6, "frequency_cm-1": 34, "speed_km_per_s": 3.9, "lifetime_ps": 22, "percent_of_heat": 1.8}, {"branch": 3, "at": "q = (0, 0, 1/3)", "equivalent_wavevectors": 2, "frequency_cm-1": 9, "speed_km_per_s": 2.9, "lifetime_ps": 330, "percent_of_heat": 1.6}, {"branch": 3, "at": "q = (1/13, 0, 2/3)", "equivalent_wavevectors": 6, "frequency_cm-1": 35, "speed_km_per_s": 3.7, "lifetime_ps": 23, "percent_of_heat": 1.3}, {"branch": 2, "at": "q = (1/13, 0, 0)", "equivalent_wavevectors": 6, "frequency_cm-1": 20, "speed_km_per_s": 2.4, "lifetime_ps": 33, "percent_of_heat": 1.2}, {"branch": 2, "at": "q = (0, 1/13, 1/3)", "equivalent_wavevectors": 6, "frequency_cm-1": 20, "speed_km_per_s": 2.4, "lifetime_ps": 38, "percent_of_heat": 1.2}, {"branch": 3, "at": "q = (0, 1/13, 2/3)", "equivalent_wavevectors": 6, "frequency_cm-1": 34, "speed_km_per_s": 3.6, "lifetime_ps": 20, "percent_of_heat": 1.1}], "heat_capacity_weighted_anharmonic_linewidth_percent_of_frequency": 1.4, "cubic_forces_at_classical_thermal_displacements_percent_of_harmonic": 21, "four_phonon_percent_of_heat_carrying_phonons_scattering": 11, "tunnelling_percent_of_conductivity": 3}, "structure": {"cell": {"a": 3.712, "c": 38.363}, "sites": [["Mn", "3a", 0, 0, 0], ["Ge", "6c", 0, 0, 0.2432], ["Se", "6c", 0, 0, 0.1261], ["Se", "6c", 0, 0, 0.3706]], "relaxed_in": "r²SCAN+rVV10", "starting_structure": "a calculated one from the Alexandria database"}, "ground_state": {"method": "r²SCAN+rVV10", "program": "dft", "energy_above_hull_meV_per_atom": 32, "magnetic_order": "antiferromagnetic"}, "notes_on_the_results": {"notes": ["The forces are those of the antiferromagnetic state that was calculated, at 0 K. Its spins then have less symmetry than the crystal, so the fit averages the force constants over their domains, and misses the harmonic forces by 3.6%. Heat that the spins carry is left out, and so is their scattering of phonons. That scattering would lower the lattice's part, above all where the spins are disordered.", "In r²SCAN+rVV10 the crystal has no gap, or one of under 0.1 eV. Heat that electrons carry, which is most of a good metal's, is left out, and so is their scattering of phonons. In our test, InAs, InSb and black phosphorus, whose calculated gaps are under 0.1 eV, came within 13% of their measured conductivities. Cu, TiC and θ-TaN came within 15% of the lattice's part in published calculations that have that scattering, but W was 4 times as high. Al was about 2 to 3.5 times as high as published even without it. TiN, HfN, TaC and NbC, which were checked for their high values, were 4 to 9 times as high as published lattice parts.", "The conductivity would be 15% higher without four-phonon scattering, and 6% lower in the relaxation-time approximation.", "Our own correction for the longest sound waves, which phono3py's mesh samples poorly, gives 6% of the conductivity.", "The grains' walls are taken to scatter every phonon. The conductivity in grains includes 0.11 W/(m K) of tunnelling, which was calculated again with the walls' scattering added to the modes' widths. The values by axis within one grain include tunnelling.", "By the fitted force constants, the lowest optical mode at Γ is 40 cm⁻¹, moving the atoms mostly perpendicular to c, with 50% of its kinetic energy on Se (48% on Se1) and 50% on Ge; and the lowest mode of the waves that double the cell, at q = (0, 0, 3/2), is 12 cm⁻¹, moving the atoms mostly perpendicular to c, with 62% of its kinetic energy on Se (33% on Se2 and 29% on Se1), 27% on Ge and 12% on Mn. Under 40 cm⁻¹ the fit can be off by tens of cm⁻¹, and can hide a weak instability. A mode can be low because its atoms are heavy, so these shares needn't show which atom is held most loosely.", "A separate calculation of its harmonic spectrum, by frozen waves, found no imaginary mode at its own wavevectors.", "The remaining notes are on the crystal's structure and ground state.", "A non-collinear magnetic order, of which none was calculated, is likely to be lower.", "In its magnetic order, a distortion strains the crystal by up to 0.5% and shifts atoms by up to 0.03 Å, which is averaged out in the structure that is given."]}, "run_times": {"this_property": ["Drawing of randomly displaced supercells: 2 s on 4 vCPUs (AMD EPYC).", "r²SCAN+rVV10 single point, 32 runs (spin-polarised): from 95 s (84 atoms, 12 k-points) to 7.0 min (140 atoms, 18 k-points) on 16 vCPUs, summing to 1.8 h.", "phono3py and FourPhonon, phonon Boltzmann transport with three-phonon scattering and randomly sampled four-phonon processes, after a fit of force constants to given forces (7 atoms, 1,521 three-phonon q-points): 4.5 min on 16 vCPUs (AMD EPYC).", "Together these used 30 vCPU-hours."]}}